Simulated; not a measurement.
{"formula": "NaHg6Tl", "space_group": "P4/mmm", "property": "optical response and colour of a metal", "method": {"name": "r²SCAN", "program": "dft", "known_error": "In our tests on 21 metals, its reflectance near 633 nm missed the measured one by 4 percentage points in the median, but by 19 to 28 in copper, TiN and AuAl₂, and in an earlier test by 38 in VN."}, "notes": ["The spectrum is that of independent particles, without local fields or spin–orbit coupling. The free electrons' damping isn't calculated, but taken as 0.1 eV. The transitions between bands are smeared by 0.1 eV, and their lifetimes, which would smooth peaks and dips, are left out.", "A reflectance is a flat surface's at normal incidence, and the colour is that of its mirror reflection in daylight. They and ε are means over polarisations. The film is free-standing and has that mean ε, and the sunlight is AM1.5G. The sphere is far smaller than the wavelength, and a value for a range is a mean over photon energy. The dip is the lowest clear local minimum from 390 to 750 nm, and its place is only rough.", "The lowest plasmon is taken as the first energy at which ε₁ rises through zero with an ε₂ under 2, or under 5 if that zero is sharp. The strongest peak of energy loss can lie far higher."], "values": {"unscreened_plasma_energy_of_free_electrons_eV": 4.96, "least_unscreened_plasma_energy_over_polarisations_eV": 4.84, "polarisation_of_plasmon_and_onset": "none, as they are those of the mean ε", "lowest_plasmon_eV": 7.5, "interband_onset_eV": null, "reflectance_percent": {"450 nm": 64, "550 nm": 51, "633 nm": 46, "650 nm": 46}, "permittivity_at_633_nm": {"ε1": 0.48, "ε2": 13}, "dip_in_reflectance": {"wavelength_nm": 650, "reflectance_percent": 46}, "interband_ε2": {"0.5 eV": 91, "0.75 eV": 46, "1 eV": 30, "1.25 eV": 18, "1.5 eV": 13, "2 eV": 13, "3 eV": 11, "5 eV": 2.8}, "colour_CIELAB": {"L*": 77, "a*": -2, "b*": -11, "C*": 11}, "sunlight_absorbed_by_an_opaque_piece_percent": 35, "daylight_through_a_10_nm_film_percent": 25, "width_of_hyperbolic_range_eV": 0.0, "absorption_of_a_small_sphere_in_water_um2_per_um3": {"400 to 700 nm": 16, "700 to 1350 nm": 6.7}, "mean_interband_ε2_from_800_to_2500_nm": 35}, "structure": {"cell": {"a": 6.791, "c": 4.522}, "sites": [["Na", "1a", 0, 0, 0], ["Hg", "2f", 0, 0.5, 0], ["Hg", "4k", 0.2398, 0.2398, 0.5], ["Tl", "1c", 0.5, 0.5, 0]], "relaxed_in": "r²SCAN", "starting_structure": "a calculated one from the Alexandria database"}, "ground_state": {"method": "r²SCAN", "program": "dft", "energy_above_hull_meV_per_atom": 8, "magnetic_order": "none"}, "notes_on_the_results": {"notes": ["The free electrons' plasma energy is 4.96 eV (4.8 across c and 5.2 along c). The mean ε₁ first rises through zero at 1.92 eV, but with an ε₂ of 13 that is too damped to count as a plasmon. The lowest zero that is sharp, or has little loss, is the plasmon at 7.50 eV. By axis, the lowest plasmons are: 7.61 eV (a zero at 1.88 eV is too damped) across c and 7.10 eV (a zero at 2.01 eV is too damped) along c.", "Up to 8 eV, the mean ε₂ of the transitions between bands has a local peak of 22 at 2.4 eV. It is already over 1 at 0.3 eV, the lowest energy that is looked at, so no onset is given. A clear window, in which it stays under 1 just above the plasmon, is looked for only where the plasmon lies under 5 eV.", "At 633 nm, by axis, ε is 1.2 + 14i across c and −1.1 + 12i along c.", "Between 0.5 and 5 eV, a small sphere of it in water absorbs with its most prominent peak at 1.80 eV, where its cross-section for each volume is 17 μm² per μm³ and ε is −3.0 + 11i for the polarisation that absorbs most. By 5 eV that cross-section has risen further, to 193. The sphere's plasmon needs ε₁ near −3.5 and a small ε₂.", "From 7.10 eV to 7.61 eV, ε₁ is negative for one polarisation and positive for another, and that is the widest of several such stretches. But to count as hyperbolic it has to be larger in size than ε₂ in both, and no such range is 0.05 eV wide. Within that stretch it comes nearest at 7.44 eV, where ε is −0.04 + 1.7i across c and 0.04 + 1.6i along c."]}, "run_times": {"this_property": ["r²SCAN single point with independent-particle optics (8 atoms, 300 k-points, 150-point k-mesh for the optics, 132 bands, k·p interpolation between the k-points): 73 s on 4 vCPUs (Intel Xeon)."]}}